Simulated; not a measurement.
{"formula": "PdIBr", "space_group": "P2_1/c", "property": "effective masses", "method": {"name": "r²SCAN+rVV10 without spin–orbit coupling or phonons, as the bare bands' conductivity masses, averaged over each edge's carriers at 300 K", "program": "The DFT code and BoltzTraP2 26.3.1"}, "notes": ["A carrier's mass is the harmonic mean over directions.", "The distance to the next band is the least at one k-point, among the states within 0.1 eV of the edge.", "Spin–orbit coupling on its heavy atoms can change the masses markedly.", "Coordinates of k are in the reciprocal axes of the conventional cell."], "caution": "Some of these results are doubtful; see the notes after them.", "structure": {"cell": {"a": 6.46, "b": 8.271, "c": 6.687, "beta": 104.82}, "sites": [["Pd", "4e", 0.2349, 0.1221, -0.0007], ["I", "4e", 0.4673, 0.1593, 0.7366], ["Br", "4e", 0.0109, 0.5872, 0.2715]], "relaxed_in": "r²SCAN+rVV10", "starting_structure": "a calculated one from the Open Quantum Materials Database"}, "values": {"electron_mass_mₑ": 0.75, "electron_masses_by_direction_mₑ": {"at 7° from [101]": 0.48, "along b": 0.67, "at 9° from [10−1]": 2.4}, "electron_density_of_states_mass_mₑ": 2.9, "effective_density_of_conduction_states_at_300_K_per_cm3": 1.2e+20, "conduction_bottom_at": "zone-boundary point k = (0.5, 0, 0)", "distance_to_the_next_conduction_band_eV": 0.0, "hole_mass_mₑ": 0.91, "hole_masses_by_direction_mₑ": {"along b": 0.59, "along [101]": 0.72, "along [10−1]": 5.0}, "hole_density_of_states_mass_mₑ": 1.4, "effective_density_of_valence_states_at_300_K_per_cm3": 4.2e+19, "valence_top_at": "zone-boundary point k = (0.5, 0, 0)", "distance_to_the_next_valence_band_eV": 0.09}, "ground_state": {"method": "r²SCAN+rVV10", "program": "dft", "energy_above_hull_meV_per_atom": 0, "magnetic_order": "none"}, "notes_on_the_results": {"notes": ["The gap of these bands, 0.82 eV, is well under HSE06's with spin–orbit coupling, 1.56, so their edges may be other states than the real ones, or have other shapes.", "The remaining notes are on the crystal's structure and ground state.", "In our tests on compounds of Rh, Ir, Pd, Pt or Au with oxygen or a halogen, so narrow a gap in r²SCAN+rVV10 was typically 45 to 65% narrower than HSE06's, which may itself be too wide."], "on_the_method": {"known_error": "These bands' gap is far from HSE06's, which our tests don't cover, and a light band's mass can then be off by a factor of two or more."}}, "run_times": {"this_property": ["r²SCAN+rVV10 single point with band energies, 6 runs (12 atoms, 72 k-points): from 17 s (bands at 275 k-points) to 40 s (bands at 320 k-points) on 16 vCPUs (Intel Xeon), summing to 2.2 min.", "BoltzTraP2, band interpolation and Boltzmann transport (12 atoms, 8 bands, 824 irreducible k-points): 37 s on 4 vCPUs (AMD EPYC).", "Together these used 37 vCPU-minutes."]}}